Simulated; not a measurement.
{"formula": "Ce2O2S", "space_group": "P-3m1", "property": "magnetic ground state among collinear orders", "method": {"name": "r²SCAN", "program": "dft", "known_error": "On compounds of Ce, Yb and the actinides in our tests, it told rightly whether a magnet has a net moment or is an antiferromagnet in 29 of 41, and gave moments to 30 of 43 that have no magnetic order."}, "notes": ["The moments are spins alone, and a site's is that within a sphere whose radius is about 0.4 of its atom's shortest bond.", "r²SCAN leaves the 4f electron of trivalent Ce at the Fermi level, which can make an insulator a metal. A partly filled 4f shell has several states in r²SCAN, and a calculation can end in one that is up to 0.1 eV per atom above the lowest.", "Beside the open 4f shell of trivalent Ce, Eu or Yb, the gap in r²SCAN usually opens at the 4f levels, and was 4 to 8 times too narrow in our tests on five oxides.", "The moment on Ce is the spin alone, without the orbital moment, which opposes the spin and is usually larger."], "caution": "Some of these results are doubtful; see the notes after them.", "values": {"magnetic_order": "ferromagnetic", "kind_of_order_is_decided_in_this_method": false, "net_moment_μB_per_formula_unit": 2.0, "magnetisation_T": 0.25, "site_moments_μB": {"Ce": 0.91}, "list_of_orders_from_another_structure_or_filling": [{"order": "spins opposed in 2/3 of the Ce–Ce pairs at 3.80 Å, 2/3 at 4.51 Å and none at 6.03 Å", "energy_meV_per_magnetic_atom": -79}, {"order": "spins opposed in 2/3 of the Ce–Ce pairs at 3.80 Å, 1/3 at 4.51 Å and all at 6.03 Å", "energy_meV_per_magnetic_atom": -79}, {"order": "spins opposed in 1/3 of the Ce–Ce pairs at 3.80 Å, 2/3 at 4.51 Å and none at 6.03 Å", "energy_meV_per_magnetic_atom": -78}, {"order": "spins opposed in none of the Ce–Ce pairs at 3.80 Å, all at 4.51 Å and all at 6.03 Å", "energy_meV_per_magnetic_atom": -77}, {"order": "parallel spins", "energy_meV_per_magnetic_atom": 0}]}, "structure": {"cell": {"a": 3.989, "c": 6.896}, "sites": [["Ce", "2d", "1/3", "2/3", 0.2811], ["O", "2d", "1/3", "2/3", 0.6284], ["S", "1a", 0, 0, 0]], "relaxed_in": "r²SCAN", "starting_structure": "a calculated one from the Materials Project"}, "ground_state": {"method": "r²SCAN", "program": "dft", "energy_above_hull_meV_per_atom": 0}, "notes_on_the_results": {"notes": ["By their coarse meshes of k-points, the list's energies can be several meV off.", "The magnetic order is undecided, since no other order was obtained on this structure. The values are for the one that reached it. The pairs that S bridges at over 140° are Ce–S–Ce at 6.02 Å (180°).", "This is the lowest state found from nine collinear starts. The list's distances and energies, per Ce, are from rougher runs with fewer k-points, on the structure to which parallel spins first relaxed. With the two compared states relaxed and with the full k-points, the lowest of them no longer lies lower. The gap depends on the order: in r²SCAN and on the same k-points, another state, with opposed spins and no net moment, has a gap that is 0.20 eV wider. The list leaves out further states, from −48 up.", "Parallel spins gain 78 meV per Ce by a distortion that changes the crystal's symmetry, to which an opposed start led. Much of that gain may come from another filling of the f orbitals, and not from the atoms' moves. No other order was obtained there, so none is compared with it.", "A distortion to a lower symmetry shifts atoms by up to 0.01 Å, which is averaged out in the structure that is given.", "The list is from before parallel spins gained 78 meV per Ce, so its differences hold much of that gain, and aren't couplings of the spins."]}}